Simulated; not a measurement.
{"formula": "Ba2MgBiAs", "space_group": "Cmc2_1", "property": "orbital make-up of the electronic states", "method": {"name": "r²SCAN+rVV10, with Löwdin's projections of the states", "program": "our DFT code", "known_error": "In our tests on 61 crystals, our DFT code and VASP agreed within 0.05 eV on a centre and 1 point on a share nine times in ten, but another choice of orbitals often changes a share by 10 to 60% of itself, and typically moves a centre by 0.1 eV, or by 0.3 for an early metal's d and 0.7 for a metal's p."}, "notes": ["Our DFT code projects the states on free atoms' orbitals, made orthogonal by Löwdin's method, and our own script averages over energy, so counts and shares are approximate.", "A shell's centre is the mean energy of the middle 80% of its filled states, over all its element's atoms, and its marks are the means around their 10% and 90% points. Its count includes its share of the bonds, so a formally empty shell has one too.", "Energies are from the valence-band top, and states are counted down to −17 eV. A shell may have gaps between its marks, so its centre is a mean and needn't be a level. Weight in a distant band can pull a mark far out, and the centre too.", "The shares of the highest filled and the lowest empty state are means over any states that are degenerate with them. Those within 0.3 eV can differ, since a flatter band nearby can outweigh that state.", "The rest of the states lies in shells that aren't named, such as most elements' outer s, or in no orbital, as between the atoms. At the lowest empty state it is so large that the named shells are a poor description. Most metals' empty p shells aren't projected on, so their neighbours' counts and shares take in part of that weight.", "The empty d shell of Ba is projected on for the shares, and not for the counts.", "The d shell of Ba is wide enough to take in part of the neighbours' states, so its weight in the filled states can be too high.", "These states are calculated without spin–orbit coupling, which would split Ba 5p and Bi 6p, and could mix or swap the make-up of the band edges.", "The remaining notes are on the crystal's structure and ground state.", "The ground state's two gaps alone don't show whether spin–orbit coupling has inverted the bands.", "Without spin–orbit coupling, the gap in r²SCAN+rVV10 of a compound of Pb, Bi or Po can be far wider than the real one, as it is in PbTe and Bi₂Te₃.", "With spin–orbit coupling a gap in r²SCAN+rVV10 is usually too narrow, unless the bands are inverted, so it needn't be nearer the real one than the gap without."], "structure": {"cell": {"a": 4.736, "b": 17.723, "c": 8.577}, "sites": [["Ba", "4a", 0, 0.041, 0], ["Ba", "4a", 0, 0.2171, 0.3622], ["Mg", "4a", 0, 0.404, 0.153], ["Bi", "4a", 0, 0.4322, 0.7996], ["As", "4a", 0, 0.1644, 0.726]], "relaxed_in": "r²SCAN+rVV10", "starting_structure": "a calculated one from the Open Quantum Materials Database"}, "values": {"filled_shells": {"Ba 5p": {"electrons_per_atom": 6.0, "centre_eV": -13.59, "lower_mark_eV": -13.8, "upper_mark_eV": -13.0}, "Bi 6s": {"electrons_per_atom": 1.8, "centre_eV": -9.9, "lower_mark_eV": -10.8, "upper_mark_eV": -9.5}, "Bi 6p": {"electrons_per_atom": 4.9, "centre_eV": -1.38, "lower_mark_eV": -2.9, "upper_mark_eV": -0.6}, "As 4s": {"electrons_per_atom": 1.8, "centre_eV": -9.77, "lower_mark_eV": -10.7, "upper_mark_eV": -9.2}, "As 4p": {"electrons_per_atom": 4.9, "centre_eV": -1.74, "lower_mark_eV": -3.2, "upper_mark_eV": -0.9}}, "shares_within_0.3_eV_of_the_valence_band_top_percent": {"Bi 6p": 70, "Ba 5d": 20, "As 4p": 5, "the rest": 4}, "shares_within_0.3_eV_of_the_conduction_band_bottom_percent": {"Ba 5d": 58, "As 4p": 5, "Bi 6p": 5, "As 4s": 4, "Bi 6s": 3, "the rest": 26}, "shares_of_the_highest_filled_state_percent": {"Bi 6p": 76, "Ba 5d": 16, "As 4p": 5, "the rest": 3}, "shares_of_the_lowest_empty_state_percent": {"Ba 5d": 19, "As 4s": 13, "Bi 6s": 9, "Bi 6p": 5, "the rest": 54}}, "ground_state": {"method": "r²SCAN+rVV10", "program": "our DFT code", "energy_above_hull_meV_per_atom": 23, "magnetic_order": "none"}, "notes_on_the_results": {"notes": ["The highest energy at which Ba 5p holds most of the states is −13.21 eV, and the next band begins 2.75 eV above that."]}, "run_times": {"this_property": ["Our DFT code, r²SCAN+rVV10 single point with density of states, 2 runs (10 atoms, 196 k-points, 1,008-point k-mesh for the density of states): 77 to 81 s each on 16 vCPUs (AMD EPYC).", "Of these, the runs added for the analysis of the shells (methods run: r²SCAN+rVV10) used 21 vCPU-minutes.", "Of these, the runs added for the analysis of the band edges (methods run: r²SCAN+rVV10) used 22 vCPU-minutes.", "A calculation may also rest on runs that weren't added for it."]}}